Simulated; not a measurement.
{"formula": "Pd2TiSn", "space_group": "Fm-3m", "property": "relaxed structure and ground state", "method": {"name": "SCAN", "program": "VASP 6.6.1", "in_general": "The crystal is relaxed with density functional theory in VASP, a plane-wave PAW code, using SCAN, a meta-GGA functional, with spin. DFT starts from a learned potential's guess (PET-MAD or PET-OMat) where that lies near the starting structure, and from the starting structure too where the guess goes far. A few collinear magnetic orders are tried wherever a moment survives, and the relaxation keeps the starting symmetry unless such an order lowers it. All this is at 0 K, for perfectly ordered crystals, without zero-point energy, spin–orbit coupling, a Hubbard U or long-range dispersion forces. VASP gives the energies, forces and stresses, and our own optimiser moves the atoms and the cell, with the stress corrected for the finite cutoff."}, "structure": {"cell": {"a": 6.394}, "sites": [["Pd", "8c", 0.25, 0.25, 0.25], ["Ti", "4a", 0, 0, 0], ["Sn", "4b", 0.5, 0.5, 0.5]], "relaxed_in": "SCAN", "starting_structure": "a calculated one from the Materials Cloud three-dimensional crystals database, as copied in the data set Massive Atomic Diversity", "before_relaxation": {"space_group": "Fm-3m", "cell": {"a": 6.374}, "sites": [["Pd", "8c", 0.25, 0.25, 0.25], ["Ti", "4a", 0, 0, 0], ["Sn", "4b", 0.5, 0.5, 0.5]]}}, "values": {"volume_Å3_per_atom": 16.34, "density_g_per_cm3": 9.64, "formation_energy_eV_per_atom": -0.652, "band_gap_eV": 0.0, "magnetic_order": "none"}, "notes_on_the_results": {"notes": ["Relaxed Pd₂TiSn: space group Fm-3m, 4 atoms in the primitive cell, 16.34 Å³ per atom, 9.64 g/cm³", "Neighbours: Pd has 4 Sn at 2.77 Å, 4 Ti at 2.77 Å and 6 Pd at 3.20 Å. Ti has 8 Pd at 2.77 Å and 6 Sn at 3.20 Å. Sn has 8 Pd at 2.77 Å and 6 Ti at 3.20 Å.", "Formation energy: −0.652 eV per atom, from fcc Pd (space group Fm-3m, ferromagnetic in SCAN, unlike the real metal), ω-Ti (space group P6/mmm, ferrimagnetic in SCAN, unlike the real metal; SCAN puts this form 27 meV per atom lower than hcp Ti) and grey Sn (space group Fd-3m).", "Magnetism: no moments. No lower state came from starting with parallel spins.", "Band gap (SCAN): none, so it is a metal. The density of states at the Fermi level, averaged over about 0.1 eV, is 0.56 per eV per atom."]}, "run_times": {"this_calculation": ["VASP, SCAN single point, 3 runs (4 atoms, light settings): from 80 s (4×4×4 k-mesh, spin-polarised) to 3.3 min (7×7×7 k-mesh, spin-polarised) on 4 vCPUs, summing to 6.5 min.", "The learned potential PET-OMat, finite-difference Hessian to precondition DFT's relaxation, 2 runs (4 atoms): 9 to 12 s each on 4 vCPUs (AMD EPYC).", "VASP, SCAN relaxation (4 atoms, 7×7×7 k-mesh, 3 steps): 1.9 min on 4 vCPUs (Intel Xeon).", "VASP, SCAN relaxation (4 atoms, 12×12×12 k-mesh, 3 steps): 2.7 min on 16 vCPUs (Intel Xeon).", "VASP, SCAN single point with band energies (4 atoms, 9×9×9 k-mesh, bands at 72 k-points): 5.8 min on 4 vCPUs (AMD EPYC).", "Together these used 1.7 vCPU-hours."]}}